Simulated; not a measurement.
{"formula": "ZrVAl6", "space_group": "P4/mmm", "property": "electric field gradients and quadrupole couplings", "method": {"name": "r²SCAN", "program": "dft", "known_error": "In our tests on 74 crystals, none a known magnet or with a U, 83 quadrupole couplings lay typically 10% from the measured ones, but small ones can be far off, and in four salts with nearly degenerate d orbitals Fe's Mössbauer splittings were mostly 1.6 to 3 times too large."}, "notes": ["The gradients are for atoms at rest. Vzz is the tensor's principal value of largest size. A coupling is the size of eQVzz/h, for the isotope's tabulated quadrupole moment Q (Stone, IAEA, INDC(NDS)-0833, 2021). A site's number counts its element's sites in the structure's order.", "The gradients are those of the magnetic state, whose order, uneven filling of the orbitals or slight distortion can give a site a gradient or an asymmetry that the structure's symmetry forbids. Where it makes a site's atoms differ, the largest is given. An NQR line leaves out the hyperfine field of that order, which would split it."], "caution": "Some of these results are doubtful; see the notes after them.", "values": {"sites": {"Zr": {"Vzz_1e21_V_per_m2": -2.23, "asymmetry": 0.0, "isotope": "91Zr", "quadrupole_coupling_size_MHz": 9.48, "highest_NQR_line_MHz": 2.84}, "V": {"Vzz_1e21_V_per_m2": -4.95, "asymmetry": 0.0, "isotope": "51V", "quadrupole_coupling_size_MHz": 6.22, "highest_NQR_line_MHz": 1.33}, "Al1": {"Vzz_1e21_V_per_m2": 2.94, "asymmetry": 0.0, "Vzz_axis": "along c", "isotope": "27Al", "quadrupole_coupling_size_MHz": 10.4, "highest_NQR_line_MHz": 3.13}, "Al2": {"Vzz_1e21_V_per_m2": 3.97, "asymmetry": 0.0, "Vzz_axis": "along c", "isotope": "27Al", "quadrupole_coupling_size_MHz": 14.1, "highest_NQR_line_MHz": 4.22}, "Al3": {"Vzz_1e21_V_per_m2": -1.11, "asymmetry": 0.22, "Vzz_axis": "along c", "isotope": "27Al", "quadrupole_coupling_size_MHz": 3.95, "highest_NQR_line_MHz": 1.17}}}, "structure": {"cell": {"a": 3.848, "c": 8.618}, "sites": [["Zr", "1a", 0, 0, 0], ["V", "1d", 0.5, 0.5, 0.5], ["Al", "1b", 0, 0, 0.5], ["Al", "1c", 0.5, 0.5, 0], ["Al", "4i", 0, 0.5, 0.2629]], "relaxed_in": "r²SCAN", "starting_structure": "a guess, made by putting other elements into a known structure and scaling its cell"}, "ground_state": {"method": "r²SCAN", "program": "dft", "energy_above_hull_meV_per_atom": 34, "magnetic_order": "ferromagnetic", "kind_of_order_is_decided_in_this_method": false}, "notes_on_the_results": {"notes": ["By Löwdin's projections, Al1's p orbital along the axis of Vzz holds 0.58 electrons, and the two across it 0.78 each on average; Al2's p orbital along the axis of Vzz holds 0.54 electrons, and the two across it 0.75 each on average; Al3's p orbital along the axis of Vzz holds 0.83 electrons, and the two across it 0.72 each on average. These counts move charge from anions to cations, so they compare only between sites with like neighbours, and to about 0.03 electron. In our tests such counts followed large changes of a gradient, but not always those of about 10%.", "At Zr and V, a coarser mesh of k-points may change the gradient by up to a quarter, or by 0.04 × 10²¹ V/m² where it is small.", "The remaining notes are on the crystal's structure and ground state.", "The magnetic order is undecided, since the lowest states are too close to rank with confidence. DFT often gives a metal weak moments that the real one lacks, so this one's may not be real."]}, "run_times": {"this_property": ["r²SCAN single point with electric field gradients, 2 runs (8 atoms, spin-polarised): 24 s (1,440 k-points) and 55 s (3,072 k-points) on 16 vCPUs (AMD EPYC).", "r²SCAN single point (8 atoms, 648 k-points, spin-polarised): 45 s on 4 vCPUs (AMD EPYC).", "Together these used 24 vCPU-minutes."]}}